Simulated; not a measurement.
{"formula": "Pd8AuIn2", "space_group": "C2/m", "property": "orbital make-up of the electronic states", "method": {"name": "r²SCAN, with Löwdin's projections of the states", "program": "our DFT code", "known_error": "In our tests on 61 crystals, our DFT code and VASP agreed within 0.05 eV on a centre and 1 point on a share nine times in ten, but another choice of orbitals often changes a share by 10 to 60% of itself, and typically moves a centre by 0.1 eV, or by 0.3 for an early metal's d and 0.7 for a metal's p."}, "notes": ["Our DFT code projects the states on free atoms' orbitals, made orthogonal by Löwdin's method, and our own script averages over energy, so counts and shares are approximate.", "A shell's centre is the mean energy of the middle 80% of its filled states, over all its element's atoms, and its marks are the means around their 10% and 90% points. Its count includes its share of the bonds, so a formally empty shell has one too.", "Energies are from the Fermi level, and states are counted down to −12 eV, or −17 for In 5s and In 5p. A shell may have gaps between its marks, so its centre is a mean and needn't be a level. Weight in a distant band can pull a mark far out, and the centre too.", "Densities of states are of both spins, and are converged to about 5%, except beside narrow peaks and in dips. Those at the Fermi level are averaged over about 0.1 eV, so beside a steep edge they take in its tail.", "The rest of the states lies in shells that aren't named, such as most elements' outer s, or in no orbital, as between the atoms. Most metals' empty p shells aren't projected on, so their neighbours' counts and shares take in part of that weight.", "These states are calculated without spin–orbit coupling, which would split Au 5d and In 5p."], "structure": {"cell": {"a": 14.166, "b": 4.09, "c": 6.366, "beta": 107.5}, "sites": [["Pd", "4i", 0.0948, 0, 0.4562], ["Pd", "4i", 0.1769, 0, 0.9099], ["Pd", "4i", 0.3575, 0, 0.807], ["Pd", "4i", 0.4599, 0, 0.2744], ["Au", "2a", 0, 0, 0], ["In", "4i", 0.2792, 0, 0.3421]], "relaxed_in": "r²SCAN", "starting_structure": "a calculated one from the Alexandria database"}, "values": {"filled_shells": {"Pd 4d": {"electrons_per_atom": 9.4, "centre_eV": -2.44, "lower_mark_eV": -4.4, "upper_mark_eV": -0.7}, "Au 5d": {"electrons_per_atom": 9.7, "centre_eV": -4.05, "lower_mark_eV": -5.2, "upper_mark_eV": -1.4}, "In 5s": {"electrons_per_atom": 1.0, "centre_eV": -6.4, "lower_mark_eV": -8.4, "upper_mark_eV": -2.0}, "In 5p": {"electrons_per_atom": 1.9, "centre_eV": -3.77, "lower_mark_eV": -6.5, "upper_mark_eV": -1.1}}, "states_at_the_fermi_level_per_eV_per_atom": 0.4, "mean_states_per_eV_per_atom_in_ranges_from_the_fermi_level": {"−1.5 to 0 eV": 1.44, "−0.3 to 0 eV": 0.55, "0 to 0.3 eV": 0.36, "0 to 1.5 eV": 0.32}, "shares_at_the_fermi_level_percent": {"Pd 4d": 66, "In 5p": 13, "In 5s": 3, "Au 5d": 3, "the rest": 16}, "states_at_the_fermi_level_per_eV_per_atom_of_its_element": {"Pd 4d": 0.36, "Au 5d": 0.13, "In 5s": 0.069, "In 5p": 0.28}}, "ground_state": {"method": "r²SCAN", "program": "our DFT code", "energy_above_hull_meV_per_atom": 36, "magnetic_order": "none"}, "notes_on_the_results": {"notes": ["Within 1.5 eV of the Fermi level the density of states, per eV and atom and averaged over about 0.1 eV, is highest (1.95) at the lower end of that range. Within 1.5 eV of the Fermi level it is lowest (0.30) at +0.40 eV."]}, "run_times": {"this_property": ["Our DFT code, r²SCAN single point with density of states (11 atoms, 486 k-points, 3,179-point k-mesh for the density of states): 2.0 min on 16 vCPUs (Intel Xeon)."]}}